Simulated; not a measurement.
{"formula": "NaPb2LaS4", "space_group": "I4/mmm", "property": "refractive index and optical absorption", "method": {"name": "r²SCAN+rVV10 by independent particles, moved to HSE06's gap, without excitons, local fields, phonons or spin–orbit coupling", "program": "dft", "known_error": "In our test on PbTe, whose gap spin–orbit coupling nearly closes, this method falsely made it a solar cell of 28% efficiency."}, "notes": ["If p, d or f levels of Pb form a band edge, spin–orbit coupling mixes them, which can shrink the spread between polarisations. r²SCAN+rVV10 misplaces the f levels of La, so the transitions from or to them are unreliable.", "The onsets share the error of HSE06's gap. In our tests on 56 compounds of Tl, Pb or Bi, HSE06 without spin–orbit coupling missed the measured gap by 0.5 eV on average, and was usually too wide.", "Coordinates of k are in the reciprocal axes of the conventional cell.", "The remaining notes are on the crystal's structure and ground state.", "Without spin–orbit coupling, the gap in r²SCAN+rVV10 of a compound of Pb, Bi or Po can be far wider than the real one, as it is in PbTe and Bi₂Te₃.", "With spin–orbit coupling a gap in r²SCAN+rVV10 is usually too narrow, so it needn't be nearer the real one than the gap without."], "caution": "Some of these results are doubtful; see the notes after them.", "structure": {"cell": {"a": 5.87, "c": 11.856}, "sites": [["Na", "2a", 0, 0, 0], ["Pb", "4d", 0, 0.5, 0.25], ["La", "2b", 0, 0, 0.5], ["S", "4c", 0, 0.5, 0], ["S", "4e", 0, 0, 0.2567]], "relaxed_in": "r²SCAN+rVV10", "starting_structure": "a calculated one from the Alexandria database"}, "values": {"refractive_index_at_long_wavelengths": 3.01, "electronic_permittivity": 9.08, "refractive_index_at_589_nm": 3.6, "refractive_index_at_589_nm_by_polarisation": {"across c": 3.61, "along c": 3.57}, "birefringence_at_long_wavelengths": 0.043, "birefringence_at_589_nm": 0.046, "abbe_number": null, "onset_of_direct_absorption_at_1_per_μm_eV": 1.51, "onset_above_band_gap_eV": 0.15, "onset_of_direct_absorption_at_10_per_μm_eV": 2.31, "direct_absorption_at_589_nm_per_μm": 6.2, "efficiency_of_an_ideal_solar_cell_0.5_μm_thick_by_direct_absorption_percent": 28.6}, "ground_state": {"method": "r²SCAN+rVV10", "program": "dft", "energy_above_hull_meV_per_atom": 0, "magnetic_order": "none"}, "notes_on_the_results": {"notes": ["Spin–orbit coupling takes much of HSE06's gap, so this spectrum, which lacks it, may be far from the real one.", "Every transition is moved up by 0.24 eV, which makes the least direct gap 1.37 eV, as in HSE06. That is also its band gap.", "The transition across r²SCAN+rVV10's least direct gap, at the zone-boundary point k = (0.5, 0.5, 0), is allowed: its Kane energy 2|p|²/m is 1.87 eV, as a mean over polarisations (2.8 across c and 0.00 along c).", "Some polarisation reaches 1 per μm at 1.44 eV, and at 1.73 eV all of them do, a spread of 0.30 eV. By axis, it is first reached at 1.44 eV across c and 1.73 eV along c.", "Up to 8 eV, the mean ε₂, smoothed by 0.1 eV, has peaks of 14 at 3.8 eV and 7.3 at 6.3 eV.", "Light of 589 nm lies above the direct gap, so the index there is the real part of a complex one, which we haven't tested and which can change fast with the wavelength. The mean index rises by 0.3499 from 656 to 486 nm, for an Abbe number of 7.4, which doesn't count, since the crystal absorbs at or near those wavelengths.", "Sunlight (AM1.5G) offers 34.1 mA/cm² above the band gap of 1.37 eV, of which a film 500 nm thick on a mirror, with no reflection at its front, absorbs 29.1. With only the radiative loss of a perfect absorber with that gap, a film's efficiency would be 28.6%.", "Spin–orbit coupling, which is left out, narrows the least direct gap by 0.73 eV, and may move the onsets by as much. The absorption at 589 nm could then be much stronger. A solar cell's efficiency could be far from this one."]}, "run_times": {"this_property": ["HSE06 single point with band energies (8 atoms, 75 k-points, bands at 4 k-points): 14 s on 16 vCPUs (AMD EPYC).", "r²SCAN+rVV10 single point with independent-particle optics (8 atoms, 75 k-points, 86 bands, k·p interpolation between the k-points): 30 s on 4 vCPUs (AMD EPYC).", "r²SCAN+rVV10 single point with independent-particle optics (8 atoms, 75 k-points, 1 k-point for the optics, 25 empty bands): 12 s on 4 vCPUs (AMD EPYC).", "Together these used 6.5 vCPU-minutes."]}}